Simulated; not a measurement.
{"material": "amorphous SiO₂/largely crystalline HfO₂ with an oxide layer of 50% Lu and 50% Nd", "family": "dipole layers between amorphous silica and largely crystalline hafnia", "design": {"dopant": "Lu", "codopant": "Nd", "share": 50}, "added_cations_1e14_per_cm2": {"Lu": 3.63, "Nd": 3.63}, "method": "Learned potentials made this structure. NEP89 quenched the two films, and PET-MAD relaxed them, and then, with every mass set to 25 u, melted the middle of the stack at 5000 K, held it at 3200 K for 4.5 ps, cooled it to 1400 K in 9 ps and then to 100 K, and relaxed it. r²SCAN in our DFT code at 500 eV (PAW, Γ point, dipole correction) then relaxed it for up to 12 steps, towards 0.12 eV/Å. Atoms tagged 0 stayed where the potentials put them, and those tagged 2 moved as one body. The undoped stacks' and crystalline oxides' values were calculated beforehand in our DFT code, with the same PAW files. A threshold shift is the vacuum step of a blank, which is the same stack with a layer of HfO₂, less this stack's. The learned potential is poor for open 4f shells, so it melted La in place of Nd, and only the DFT relaxation tells the two apart. There Nd is trivalent, with its 4f electrons held in the core, so their levels are left out of the gap.", "check_against_measurements": "This method missed its check: for six elements, differences between mean shifts were 0.32 V off, where 0.25 was allowed and predicting no change gives 0.44. That supports a large change's direction, and not its size. The other quantities are unchecked. No measured shift was compared for Lu. No measured shift was compared for Nd.", "limits": "There is no silicon channel, gate metal or fixed charge, and the layer was put at the interface by hand. The potentials have no explicit long-range electrostatics. PET-MAD's energies favour large dipoles more than r²SCAN's do, so it probably exaggerates differences between layers. The slab's free faces can set its gap. The melt's height is fixed by an assumed volume for each oxide, which the added thickness mostly repeats.", "note": "This is one small glass. Its step scatters from glass to glass by 0.6 to 1.2 V, depending on the layer, so only the mean of many is a prediction. A state's shares are as our DFT code divides it among the atoms, and another division would give other shares.", "caution": "Some of these results are doubtful; see the notes after them.", "zero_of_the_shifts": "The blank only adds HfO₂ to HfO₂, which should shift nothing, yet its vacuum step lies 0.26 ± 0.05 V from that of the stack with no layer, for an unknown cause. So the zero of these shifts is unsure by about that much, and those from the blank were mostly more negative than the measured ones.", "threshold_shift_of_all_cells_V": {"mean": -0.295, "standard_error": 0.064, "cells": 128, "mean_from_the_stack_with_no_layer": -0.03}, "r2SCAN": {"vacuum_step_hafnia_less_silica_eV": -1.321, "slab_gap_eV": 4.299, "highest_filled_state_shares": {"Si": 0.02, "O": 0.94, "Hf": 0.01, "Lu": 0.01, "Nd": 0.01}, "lowest_empty_state_shares": {"Si": 0.0, "O": 0.4, "Hf": 0.59, "Lu": 0.0, "Nd": 0.0}, "threshold_shift_V": -0.052, "largest_force_left_eV_per_angstrom": 0.102, "dopants": {"Lu": {"effective_coordination_number": 4.91, "oxygen_bond_angstrom": 2.197, "share_of_its_oxygens_on_Si": 0.41, "share_of_its_oxygens_on_Hf": 0.76}, "Nd": {"effective_coordination_number": 4.38, "oxygen_bond_angstrom": 2.333, "share_of_its_oxygens_on_Si": 0.68, "share_of_its_oxygens_on_Hf": 0.37}}, "Si_O_Si_bridges": 38, "oxygens_on_one_Si": 20, "O_O_bonds": 0}, "structure_from_the_learned_potentials": {"cell_angstrom": [10.5, 10.5, 29.0], "elements": "Si Si Si O Si O Si O O O O Si Si Si Si O O Si O Si Si O O Si O Si O O Si O O Si O Si O Si Si O Si Si Si O O O O O O O O Si O O O O Si O O O O O O O O O O O O O O O O O O Hf Hf O O O O O O O O O Hf O O O O O O O O Hf O O O Hf O Hf O O Hf O Hf Hf Hf O O O Hf O O Hf Hf O O Hf O O Hf Hf O O O Hf Hf O O Hf Hf O Hf O O O O Hf Hf O O Hf O O Lu O O Nd O Nd O Lu Nd O O O O Lu O O Nd Lu O O", "tags": "10111100011101110101110110100110100001000111000001010100100100000101011121111211211122212221211122121122112222222211222211212111121121211212122111111111111111111111", "positions_angstrom": [[0.448, 8.891, 14.308], [4.583, 10.281, 6.05], [4.555, 6.485, 10.345], [3.596, 0.495, 12.536], [0.777, 9.287, 11.381], [8.339, 3.842, 10.005], [7.96, 3.932, 8.436], [3.571, 0.845, 5.292], [2.392, 4.998, 7.555], [2.057, 9.072, 14.436], [5.777, 7.133, 9.486], [8.244, 6.552, 11.694], [2.43, 1.911, 5.809], [3.573, 10.328, 11.07], [4.713, 3.369, 10.265], [2.983, 0.762, 9.829], [4.439, 0.126, 7.653], [2.758, 3.769, 12.648], [9.932, 1.533, 7.309], [8.465, 3.374, 16.5], [7.457, 3.729, 11.427], [4.566, 7.074, 11.807], [4.771, 2.489, 8.831], [5.396, 3.426, 16.57], [4.894, 4.926, 10.008], [3.667, 1.329, 8.455], [3.077, 6.637, 9.664], [2.744, 3.464, 5.381], [8.448, 7.494, 6.607], [7.165, 5.283, 11.808], [5.06, 9.888, 10.693], [3.612, 7.319, 6.338], [9.515, 6.015, 12.513], [7.721, 10.218, 5.869], [0.664, 5.128, 5.689], [2.115, 6.365, 8.386], [6.062, 6.389, 8.076], [9.163, 4.284, 15.42], [2.249, 4.91, 5.93], [8.604, 1.15, 8.162], [9.87, 1.815, 5.705], [3.31, 3.332, 11.121], [0.061, 8.579, 10.124], [8.72, 6.645, 10.107], [9.361, 3.34, 5.368], [0.924, 1.578, 5.24], [7.606, 2.42, 7.978], [9.434, 7.773, 7.885], [8.337, 8.736, 5.567], [9.952, 7.304, 9.322], [4.711, 6.505, 7.216], [2.438, 9.096, 11.273], [7.852, 10.403, 7.482], [6.042, 2.914, 11.128], [9.651, 4.77, 6.111], [9.295, 4.494, 7.684], [0.646, 6.247, 9.039], [6.132, 10.405, 5.524], [3.072, 6.178, 5.281], [7.686, 8.02, 12.076], [4.128, 8.732, 5.751], [7.008, 7.414, 7.301], [8.808, 6.131, 5.777], [6.715, 4.896, 8.066], [2.352, 7.602, 7.347], [0.421, 8.404, 12.724], [8.712, 0.802, 5.126], [6.946, 3.957, 16.966], [2.51, 1.845, 7.437], [8.831, 0.891, 9.731], [1.205, 3.288, 12.747], [8.453, 2.813, 12.285], [8.635, 1.615, 23.801], [3.064, 7.196, 19.731], [8.509, 10.456, 19.638], [2.932, 0.777, 15.51], [4.794, 3.389, 18.144], [8.605, 3.366, 21.846], [9.979, 10.028, 14.972], [10.067, 5.021, 20.093], [0.95, 8.601, 23.874], [4.395, 8.638, 20.202], [6.751, 9.894, 18.829], [2.219, 5.28, 19.326], [4.759, 5.103, 22.331], [8.638, 8.608, 23.81], [8.602, 10.354, 21.855], [0.003, 7.561, 15.168], [5.879, 3.357, 22.034], [3.389, 1.608, 23.813], [8.608, 6.865, 21.845], [7.382, 1.873, 19.211], [0.635, 6.86, 22.045], [3.032, 3.132, 19.622], [3.856, 7.512, 15.033], [3.332, 7.654, 17.692], [3.39, 8.598, 23.801], [7.349, 6.856, 23.427], [7.581, 4.821, 19.92], [10.015, 5.112, 22.332], [4.498, 4.384, 15.703], [8.464, 1.803, 16.163], [7.343, 3.361, 23.427], [3.356, 6.837, 21.853], [8.815, 6.703, 19.748], [2.802, 10.297, 19.889], [10.015, 8.606, 22.344], [3.349, 10.36, 21.856], [3.35, 3.348, 21.847], [3.388, 5.094, 23.807], [10.015, 1.609, 22.339], [0.948, 1.609, 23.869], [0.945, 5.109, 23.865], [7.346, 10.358, 23.435], [3.187, 9.366, 16.253], [9.461, 3.579, 17.847], [0.627, 3.359, 22.048], [2.1, 10.355, 23.444], [6.199, 8.604, 23.858], [0.628, 10.356, 22.061], [8.737, 3.187, 19.77], [5.996, 5.184, 18.855], [6.194, 5.108, 23.856], [9.758, 1.532, 20.258], [8.635, 5.116, 23.798], [0.712, 4.928, 18.075], [9.884, 8.523, 16.9], [7.034, 7.016, 19.01], [9.341, 8.612, 20.153], [2.098, 6.851, 23.438], [3.589, 6.083, 16.304], [7.918, 8.685, 16.419], [4.758, 1.608, 22.337], [1.255, 9.472, 16.984], [6.196, 1.614, 23.86], [1.705, 3.151, 17.981], [1.638, 5.507, 16.405], [4.766, 8.602, 22.334], [4.369, 1.241, 14.194], [5.874, 10.358, 22.05], [1.745, 8.598, 19.915], [2.099, 3.355, 23.436], [5.881, 6.853, 22.036], [5.309, 9.782, 16.224], [7.335, 0.099, 15.461], [3.806, 3.01, 13.618], [1.9, 1.56, 19.95], [0.205, 5.222, 14.118], [5.569, 1.906, 16.064], [7.103, 10.09, 11.489], [3.557, 0.008, 18.073], [3.012, 7.486, 13.041], [10.338, 2.349, 11.018], [0.347, 0.285, 11.628], [9.957, 6.775, 18.005], [4.596, 5.252, 20.186], [6.272, 0.426, 13.673], [6.142, 8.285, 17.541], [4.456, 1.619, 20.14], [9.552, 10.333, 17.942], [0.665, 1.186, 16.814], [5.495, 1.026, 18.347], [2.598, 5.377, 13.069], [5.361, 6.231, 17.302]]}, "structure_after_r2SCAN": {"cell_angstrom": [10.5, 10.5, 29.0], "elements": "Si Si Si O Si O Si O O O O Si Si Si Si O O Si O Si Si O O Si O Si O O Si O O Si O Si O Si Si O Si Si Si O O O O O O O O Si O O O O Si O O O O O O O O O O O O O O O O O O Hf Hf O O O O O O O O O Hf O O O O O O O O Hf O O O Hf O Hf O O Hf O Hf Hf Hf O O O Hf O O Hf Hf O O Hf O O Hf Hf O O O Hf Hf O O Hf Hf O Hf O O O O Hf Hf O O Hf O O Lu O O Nd O Nd O Lu Nd O O O O Lu O O Nd Lu O O", "tags": "10111100011101110101110110100110100001000111000001010100100100000101011121111211211122212221211122121122112222222211222211212111121121211212122111111111111111111111", "positions_angstrom": [[0.631, 8.571, 14.192], [4.583, 10.281, 6.05], [4.578, 6.424, 10.32], [3.716, 0.237, 12.431], [0.824, 9.179, 11.336], [8.358, 3.799, 10.004], [7.96, 3.932, 8.436], [3.571, 0.845, 5.292], [2.392, 4.998, 7.555], [2.234, 8.789, 14.304], [5.794, 7.102, 9.491], [8.317, 6.468, 11.725], [2.43, 1.911, 5.809], [3.618, 10.172, 10.933], [4.747, 3.322, 10.266], [2.997, 0.728, 9.812], [4.439, 0.126, 7.653], [2.781, 3.52, 12.644], [9.932, 1.533, 7.309], [8.708, 2.827, 16.31], [7.482, 3.692, 11.426], [4.635, 6.955, 11.801], [4.771, 2.489, 8.831], [5.658, 2.916, 16.384], [4.898, 4.874, 9.982], [3.667, 1.329, 8.455], [3.091, 6.595, 9.668], [2.744, 3.464, 5.381], [8.448, 7.494, 6.607], [7.19, 5.239, 11.818], [5.071, 9.725, 10.47], [3.612, 7.319, 6.338], [9.584, 5.866, 12.491], [7.721, 10.218, 5.869], [0.664, 5.128, 5.689], [2.115, 6.365, 8.386], [6.062, 6.389, 8.076], [9.37, 3.815, 15.282], [2.249, 4.91, 5.93], [8.604, 1.15, 8.162], [9.87, 1.815, 5.705], [3.367, 3.228, 11.129], [0.002, 8.595, 10.084], [8.731, 6.602, 10.117], [9.361, 3.34, 5.368], [0.924, 1.578, 5.24], [7.606, 2.42, 7.978], [9.434, 7.773, 7.885], [8.337, 8.736, 5.567], [9.938, 7.286, 9.317], [4.711, 6.505, 7.216], [2.45, 8.989, 11.091], [7.852, 10.403, 7.482], [6.072, 2.886, 11.127], [9.651, 4.77, 6.111], [9.295, 4.494, 7.684], [0.656, 6.258, 9.05], [6.132, 10.405, 5.524], [3.072, 6.178, 5.281], [7.794, 7.933, 12.151], [4.128, 8.732, 5.751], [7.008, 7.414, 7.301], [8.808, 6.131, 5.777], [6.715, 4.896, 8.066], [2.352, 7.602, 7.347], [0.589, 8.143, 12.6], [8.712, 0.802, 5.126], [7.208, 3.421, 16.824], [2.51, 1.845, 7.437], [8.809, 0.833, 9.727], [1.2, 3.13, 12.656], [8.446, 2.764, 12.307], [8.9, 0.946, 23.585], [3.334, 6.528, 19.489], [8.736, 9.836, 19.457], [3.21, 0.32, 15.446], [5.031, 2.809, 17.927], [8.87, 2.697, 21.631], [10.157, 9.69, 14.827], [10.328, 4.346, 19.875], [1.215, 7.932, 23.659], [4.66, 7.95, 19.98], [6.997, 9.257, 18.651], [2.47, 4.604, 19.134], [5.024, 4.434, 22.115], [8.903, 7.938, 23.595], [8.867, 9.685, 21.639], [0.291, 7.19, 15.024], [6.144, 2.688, 21.819], [3.654, 0.939, 23.597], [8.872, 6.196, 21.629], [7.633, 1.244, 18.98], [0.9, 6.191, 21.83], [3.293, 2.468, 19.411], [4.003, 7.116, 14.875], [3.352, 7.042, 17.449], [3.655, 7.929, 23.585], [7.614, 6.187, 23.211], [7.816, 4.191, 19.743], [10.28, 4.442, 22.116], [4.854, 3.937, 15.497], [8.687, 1.273, 15.92], [7.608, 2.692, 23.211], [3.62, 6.168, 21.637], [9.094, 6.034, 19.537], [3.062, 9.622, 19.686], [10.28, 7.937, 22.128], [3.614, 9.691, 21.64], [3.615, 2.679, 21.631], [3.653, 4.425, 23.591], [10.28, 0.94, 22.123], [1.213, 0.94, 23.653], [1.21, 4.44, 23.649], [7.611, 9.689, 23.219], [3.431, 8.852, 16.108], [9.731, 2.92, 17.639], [0.892, 2.69, 21.833], [2.364, 9.686, 23.228], [6.464, 7.935, 23.643], [0.893, 9.687, 21.845], [8.97, 2.554, 19.562], [6.244, 4.601, 18.655], [6.459, 4.438, 23.64], [9.996, 0.904, 20.056], [8.9, 4.446, 23.582], [0.989, 4.272, 17.87], [10.178, 7.954, 16.853], [7.376, 6.359, 18.699], [9.587, 7.966, 19.897], [2.363, 6.182, 23.222], [3.761, 5.571, 16.036], [8.26, 8.107, 16.212], [5.023, 0.939, 22.121], [1.497, 8.991, 16.846], [6.461, 0.945, 23.644], [1.946, 2.494, 17.759], [1.845, 4.883, 16.165], [5.031, 7.933, 22.118], [4.508, 0.924, 14.087], [6.139, 9.689, 21.834], [2.01, 7.921, 19.749], [2.364, 2.686, 23.22], [6.146, 6.184, 21.82], [5.642, 9.271, 16.057], [7.61, -0.464, 15.16], [3.702, 2.646, 13.629], [2.167, 0.89, 19.727], [0.287, 4.93, 14.037], [5.824, 1.416, 15.839], [7.082, 9.886, 11.33], [3.89, -0.683, 17.911], [3.015, 7.221, 12.944], [10.231, 2.155, 11.106], [0.358, 0.134, 11.74], [10.262, 6.142, 17.815], [4.854, 4.594, 19.993], [6.428, 0.08, 13.45], [6.487, 7.7, 17.289], [4.728, 0.97, 19.909], [9.776, 9.779, 17.774], [0.809, 0.648, 16.624], [5.771, 0.403, 18.074], [2.681, 5.104, 13.141], [5.434, 5.732, 17.227]]}, "notes_on_the_results": {"known_limit": "Where our DFT code holds a lanthanide's 4f shell in the core, it uses pslibrary's PAW files with an added f projector. That projector was set by agreement with VASP, so a repeat in VASP isn't wholly independent. "}, "run_times": ["melt and quench of 2 cells with the learned potential PET-MAD, 64 runs (164 atoms): 2,451 to 6,297 s each on 4 vCPUs (AMD EPYC, Intel Xeon).", "r²SCAN relaxation in our DFT code, 128 runs (164 atoms): 128 to 1,250 s each on 16 vCPUs (AMD EPYC, Intel Xeon).", "HSE06 single point in our DFT code, 4 runs (164 atoms): 422 to 1,020 s each on 16 vCPUs (AMD EPYC, Intel Xeon)."]}